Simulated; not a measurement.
{"formula": "La2NiCu3Sn4", "space_group": "P-4m2", "property": "electric field gradients and quadrupole couplings", "method": {"name": "r²SCAN", "program": "our DFT code", "known_error": "In our tests on 74 crystals, 83 quadrupole couplings of various elements lay typically 10% from the measured ones, and within 25% four times in five, though small ones can be far off."}, "notes": ["The gradients are for atoms at rest. Vzz is the tensor's principal value of largest size. A coupling is the size of eQVzz/h, for the isotope's tabulated quadrupole moment Q (Stone, IAEA, INDC(NDS)-0833, 2021). A site's number counts its element's sites in the structure's order.", "Spin–orbit coupling is left out, which can move the gradients at and beside Sn. In our tests it moved some heavy elements' by next to nothing, and Bi's in Bi₂Se₃ by over half.", "The gradient at Ni is less sure than the known error says. In our repeats of gradients over 0.3 × 10²¹ V/m² that passed our other checks, our DFT code's and VASP's sizes differed by over a quarter at 17 of 48 sites of Ni and 12 of 44 of Ir, against 4% of all others."], "caution": "Some of these results are doubtful; see the notes after them.", "structure": {"cell": {"a": 4.496, "c": 10.498}, "sites": [["La", "2g", 0, 0.5, 0.2368], ["Ni", "1a", 0, 0, 0], ["Cu", "1b", 0.5, 0.5, 0], ["Cu", "2g", 0, 0.5, 0.6354], ["Sn", "1c", 0.5, 0.5, 0.5], ["Sn", "1d", 0, 0, 0.5], ["Sn", "2g", 0, 0.5, 0.8795]], "relaxed_in": "r²SCAN", "starting_structure": "a calculated one from the Alexandria database"}, "values": {"sites": {"La": {"Vzz_1e21_V_per_m2": 3.44, "asymmetry": 0.39, "isotope": "139La", "quadrupole_coupling_size_MHz": 17.1, "highest_NQR_line_MHz": 3.61}, "Ni": {"Vzz_1e21_V_per_m2": -0.79, "asymmetry": 0.0, "isotope": "61Ni", "quadrupole_coupling_size_MHz": 3.11, "highest_NQR_line_MHz": 1.55}, "Cu1": {"Vzz_1e21_V_per_m2": -0.8, "asymmetry": 0.0, "Vzz_axis": "along c", "isotope": "63Cu", "quadrupole_coupling_size_MHz": 4.24, "highest_NQR_line_MHz": 2.12}, "Cu2": {"Vzz_1e21_V_per_m2": -0.2, "asymmetry": 0.99, "isotope": "63Cu", "quadrupole_coupling_size_MHz": 1.05, "highest_NQR_line_MHz": 0.604}, "Sn1": {"Vzz_1e21_V_per_m2": -18.0, "asymmetry": 0.0}, "Sn2": {"Vzz_1e21_V_per_m2": -17.7, "asymmetry": 0.0}, "Sn3": {"Vzz_1e21_V_per_m2": -3.65, "asymmetry": 0.63}}}, "ground_state": {"method": "r²SCAN", "program": "our DFT code", "energy_above_hull_meV_per_atom": 27, "magnetic_order": "none"}, "notes_on_the_results": {"notes": ["At Cu2, a coarser mesh of k-points changes the gradient by 23%.", "By Löwdin's projections, Cu1's d orbitals hold 9.73 electrons, and dxy + dx²−y² − (dxz + dyz)/2 − dz² is 0.00, with z along the axis of Vzz; Cu2's d orbitals hold 9.73 electrons, and dxy + dx²−y² − (dxz + dyz)/2 − dz² is 0.00, with z along the axis of Vzz. These counts move charge from anions to cations, so they compare only between sites with like neighbours, and to about 0.03 electron. A positive imbalance makes Vzz more positive, but uneven p orbitals, which aren't counted, often outweigh it.", "At La, Ni, Sn1, Sn2 and Sn3, a coarser mesh of k-points may change the gradient by up to a quarter, or by 0.04 × 10²¹ V/m² where it is small.", "Where the asymmetry is near 1, Vzz's sign and axis say little."]}, "run_times": {"this_property": ["Our DFT code, r²SCAN single point with electric field gradients (10 atoms, 1,960 k-points): 51 s on 16 vCPUs (AMD EPYC).", "Our DFT code, r²SCAN single point with electric field gradients (10 atoms, 864 k-points): 80 s on 4 vCPUs (AMD EPYC).", "Our DFT code, r²SCAN single point (10 atoms, 432 k-points): 66 s on 4 vCPUs (AMD EPYC).", "Together these used 23 vCPU-minutes."]}}